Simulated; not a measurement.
{"formula": "CrTi3S6", "space_group": "R-3", "property": "magnetic moments under pressure", "method": {"name": "r²SCAN, from cells of slightly less and more volume with the shape and atoms relaxed, at 0 K", "program": "dft", "known_error": "In our tests of r²SCAN on three strongly magnetic metals, the net moment's fall with pressure was within 12% of the measured one in two of them, but three times too small in YFe₂, and in 29 crystals whose d ln m/d ln V was 1 or more, another meta-GGA found no magnetic order in half, and typically differed by a factor of two in the rest."}, "notes": ["The remaining notes are on the crystal's structure and ground state.", "Without a U, r²SCAN can turn an insulating sulfide or selenide with moments into a metal, as r²SCAN did GaV₄S₈ in our tests, though most such metals had no gap in HSE06 either.", "r²SCAN can give a metal moments that are too large, or that the real one lacks, and can choose the wrong order."], "structure": {"cell": {"a": 5.916, "c": 17.529}, "sites": [["Cr", "3a", 0, 0, 0], ["Ti", "3b", 0, 0, 0.5], ["Ti", "6c", 0, 0, 0.172], ["S", "18f", 0.0029, 0.34, 0.751]], "relaxed_in": "r²SCAN", "starting_structure": "a calculated one from the Alexandria database"}, "values": {"log_moment_slope_with_log_volume": 1.08, "hydrostatic_bulk_modulus_GPa": 62.6}, "ground_state": {"method": "r²SCAN", "program": "dft", "energy_above_hull_meV_per_atom": 2, "magnetic_order": "antiferromagnetic"}, "notes_on_the_results": {"notes": ["With 2% less and more volume (steps of 0.02 in ln V), and the shape and atoms relaxed, in the same magnetic order, the pressure changes by +1.31 and −1.20 GPa, which is a bulk modulus of 62.6 GPa. Each 1% of volume changes a by 0.26% and c by 0.49%.", "The integral of the spin density's size, which is 0.45 μB per atom, changes by −2.33% when squeezed and by +1.98% when stretched, so d ln m/d ln V is 1.08."]}, "run_times": {"this_property": ["r²SCAN relaxation in a fixed cell, 5 runs (20 atoms, 324 k-points, spin-polarised): from 33 s (1 step) to 87 s (4 steps) on 16 vCPUs (AMD EPYC), summing to 4.9 min."]}}